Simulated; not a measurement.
{"subject": "Diffusion of one Ir adatom at a B step (with a triangular microfacet) of Zn(0001)", "series": ["Adatoms at a B step (with a triangular microfacet) of Zn(0001), in which the adatom changes", "Ir adatoms at a B step (with a triangular microfacet) of metals' close-packed faces, in which the substrate's metal changes"], "substrate": "The cell has Zn₁₀₈ and one adatom, in 7.78 × 18.63 Å at 90°, and is 25.9 Å high. It was cut from the hcp crystal (a = 2.594 Å in r²SCAN+rVV10, and r²SCAN+rVV10's c/a of 1.881), with close-packed rows along x, and its lowest 54 atoms are held. The slab is the vicinal (1 0 -1 8) face, whose straight steps have no kinks and lie only four or five rows apart. The clean slab was relaxed in each semilocal method, also from one random shake, which found nothing lower by over 0.02 eV. No other reconstruction was tried, whatever the real face does.", "method": {"r²SCAN+rVV10": "Plane-wave PAW in the DFT code, with a cutoff of 570 eV (the middle of a smooth one), 4 × 2 k-points shifted off Γ, Gaussian smearing of 0.15 eV extrapolated to zero, and a dipole correction. Sites and saddles were run without spin, unless a test of each found a lower magnetic state. Each site and saddle is converged to 0.03 eV/Å on DFT's own forces, and each saddle's DFT curvature along its path is negative or nearly zero, unless a doubt says otherwise. Forces had an SCF tolerance of 1e-6 eV an atom, which is looser than the default. Each energy had the default, and the program's search for lower electronic states.", "PBEsol": "Converged in the same way at its own lattice constant (+0.1%), with a cutoff of 420 eV. Its points began at r²SCAN+rVV10's, and it had no search of its own for other sites or paths.", "RPBE": "Converged in the same way at its own lattice constant (+3.2%), with a cutoff of 420 eV. Its points began at r²SCAN+rVV10's, and it had no search of its own for other sites or paths.", "search": "The learned potential PET-MAD-S v1.6.0 and then PET-OMAD-S v1.0.0, corrected to this case's 9 r²SCAN+rVV10 points, proposed the structures. From 18 unlike places it found 0 sites and traced 0 paths between sites. Exchange with the surface's atoms isn't covered. Every energy here is DFT's, but which sites a saddle joins, and the stability of each point in other directions, rest on that corrected potential.", "left_out": "The energies have no zero-point or thermal part, and no spin–orbit coupling. The cell is neutral, and the surface has no defects but those named."}, "known_errors": ["Against 5 measured barriers along steps, r²SCAN+rVV10's median error is 35% (0.27 eV), and against 10 measured Ehrlich–Schwoebel barriers it is 0.15 eV (120% of their mean size), with 0.68 eV the worst. PBEsol's are 39% and 136%, and RPBE's 30% and 98%. Always guessing the median measured value would err by 18% and 0.05 eV (44%), so both miss our marks. It was noticed afterwards that one measured descent probably counts from a trap at the step's brink. Counted so, r²SCAN+rVV10's median error falls to 0.10 eV (85%), which still misses. Real steps have kinks, at which descent can be easier. On flat faces, mostly of metals, r²SCAN+rVV10's barriers have a median error of 26% against 87 measurements, which misses our mark of 20%.", "Against 26 measured adsorption energies of metal atoms, nearly all on metals, r²SCAN+rVV10's median error is 26% (0.53 eV; always guessing the measured median gives 15%), and it binds too strongly in 21. That misses our mark of 10%.", "A harder search from other starts, begun on another potential, was made for 7 random cases of this sort (1 slower one had not ended, and may do worse). It changed none of 27 barriers by over 0.03 eV, and 1 more had a value in only one of the searches. Rearranged structures are only met by chance, and it met one over 0.1 eV below the usual search's lowest in none of those cases.", "In 4 random cases at steps, one more layer with a finer k-mesh and more vacuum changed barriers by a mean of 0.02 eV (4% of their mean size) and at most 0.05 eV, and adsorption energies by a mean of 0.01 eV (1% or less of their mean size) and at most 0.01 eV. It changed one case's Ehrlich–Schwoebel barriers by more, from +0.09 to -0.06 eV by a hop, and from -0.07 to -0.16 by exchange. Wider terraces weren't tried. "], "meanings": "An adsorption energy is from the clean slab and the free atom, and is negative where the atom binds. The terrace's hop runs along the step, between the first and second rows behind the edge's own. A barrier for descending counts from the lowest site at the brink, or from the terrace's if the brink has none. An Ehrlich–Schwoebel barrier is the descent's saddle less that of the terrace's hop. In an exchange the adatom takes the place of an atom of the edge, and pushes it out to the step's foot. Exchange on the terrace and along the foot isn't covered, though on some (100) faces it is the terrace's easier move.", "doubts": ["Some of these results are doubtful; see the notes after them."], "energies_eV": {"adsorption energy in the rearranged structure": {"r²SCAN+rVV10": -7.47, "PBEsol": -8.094, "RPBE": -6.611}}, "not_found": ["r²SCAN+rVV10 has no barrier for hopping on the terrace, as the starts that were followed sank or reacted on the learned potential. That is no proof that DFT has no site on the surface.", "r²SCAN+rVV10 has no barrier for hopping along the step's foot, as the starts that were followed sank or reacted on the learned potential. That is no proof that DFT has no site on the surface.", "r²SCAN+rVV10 has no barrier for descending by a hop, as the starts that were followed sank or reacted on the learned potential. That is no proof that DFT has no site on the surface."], "agreement_between_methods": ["They agree on the sign of each energy that more than one of them gives."], "sites_and_saddles_in_r²SCAN+rVV10": {"rearranged structure": {"nearest_neighbours_A": "1 Zn at 2.45, 1 Zn at 2.49, 1 Zn at 2.52, 1 Zn at 2.53, 1 Zn at 2.59, 1 Zn at 2.60, 1 Zn at 2.61, 1 Zn at 2.65, 1 Zn at 2.72", "distance_beyond_the_edge's_row_A": 2.09, "height_over_the_edge's_row_A": -0.62, "most_displaced_atom_of_the_slab": "Zn, by 2.19 Å, with its neighbours 2 Zn at 2.49, 1 Zn at 2.59, 1 Ir at 2.59, 1 Zn at 2.62, 1 Zn at 2.68, 1 Zn at 2.81 Å", "adatom's_Bader_charge_e": -1.05, "adatom's_Hirshfeld_moment_muB": 0.0, "change_in_the_work_function_eV": -0.01, "atoms_around_the_adatom_A": "Ir 0.00 0.00 0.00; Zn -0.23 1.56 -1.87; Zn -0.92 -2.29 0.32; Zn 1.13 -0.73 -2.14; Zn 1.25 2.18 0.30; Zn -2.57 0.00 0.37; Zn -1.37 2.18 0.36; Zn 2.59 0.04 0.32; Zn -1.56 -0.80 -1.98; Zn 1.62 -2.19 0.11; Zn -0.33 -3.02 -2.51"}}, "clean_surface": {"work_function_eV": {"r²SCAN+rVV10": 4.28, "PBEsol": 4.26, "RPBE": 3.95}}, "free_atom": {"moment_muB": {"r²SCAN+rVV10": 3.0, "PBEsol": 3.0, "RPBE": 3.0}}, "notes_on_the_results": {"doubts": ["At the rearranged structure an atom far from the adatom has moved by 1.5 Å, so its energy probably depends on the cell's size."]}, "run_times": ["r²SCAN+rVV10 relaxation of a bulk metal in the DFT code (2 atoms): 10 s on 8 vCPUs (AMD EPYC).", "r²SCAN+rVV10 relaxation of a clean slab (108 atoms): 412 s on 16 vCPUs (AMD EPYC).", "search for sites and paths on the learned potential PET-MAD-S v1.6.0 (109 atoms): 278 s on 8 vCPUs (Intel Xeon).", "r²SCAN+rVV10 single points that steer the search in the DFT code, 4 runs (109 atoms): 10 to 24 s each on one H100.", "search for sites and paths on the learned potential PET-OMAD-S v1.0.0, corrected to the DFT points so far, 3 runs (109 atoms): 38 to 179 s each on 8 vCPUs (Intel Xeon).", "r²SCAN+rVV10 points that settle a minimum, and its search for lower states, in the DFT code (109 atoms): 51 s on one H100.", "r²SCAN+rVV10 single point of a clean slab, with the search for lower states, in the DFT code (108 atoms): 27 s on one H100.", "r²SCAN+rVV10 states of a free atom in the DFT code (1 atoms): 242 s on 8 vCPUs (AMD EPYC).", "PBEsol relaxation of a bulk metal in the DFT code (2 atoms): 8 s on 8 vCPUs (AMD EPYC).", "PBEsol relaxation of a clean slab, 2 runs (108 atoms): 30 to 215 s each on 16 vCPUs (AMD EPYC).", "PBEsol single point of a clean slab, with the search for lower states, in the DFT code (108 atoms): 244 s on 16 vCPUs (AMD EPYC).", "PBEsol states of a free atom in the DFT code (1 atoms): 30 s on 8 vCPUs (AMD EPYC).", "PBEsol points that settle a minimum, and its search for lower states, in the DFT code (109 atoms): 44 s on one H100.", "RPBE relaxation of a bulk metal in the DFT code (2 atoms): 8 s on 8 vCPUs (AMD EPYC).", "RPBE relaxation of a clean slab, 2 runs (108 atoms): 67 to 287 s each on 16 vCPUs (AMD EPYC).", "RPBE single point of a clean slab, with the search for lower states, in the DFT code (108 atoms): 259 s on 16 vCPUs (AMD EPYC).", "RPBE states of a free atom in the DFT code (1 atoms): 49 s on 8 vCPUs (AMD EPYC).", "RPBE points that settle a minimum, and its search for lower states, in the DFT code (109 atoms): 36 s on one H100."]}